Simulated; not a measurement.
{"formula": "Na2YIO6", "space_group": "P2_1/c", "property": "refractive index and optical absorption", "method": {"name": "r²SCAN by independent particles, moved to HSE06's gap, without excitons, local fields, phonons or spin–orbit coupling", "program": "dft", "known_error": "In our tests on 54 crystals with direct gaps over 1.2 eV, it missed the refractive index measured below the gap by 3% on average, while Abbe numbers were about a quarter too high, and absorption near the edge was often only half the measured."}, "notes": ["If p, d or f levels of I form a band edge, spin–orbit coupling mixes them, which can brighten a weak or forbidden transition, though not one that parity forbids, and can shrink the spread between polarisations.", "The remaining notes are on the crystal's structure and ground state.", "The gap in r²SCAN is typically 20 to 30% too narrow, by our tests."], "structure": {"cell": {"a": 5.57, "b": 5.678, "c": 9.698, "beta": 124.89}, "sites": [["Na", "4e", 0.258, 0.038, 0.7492], ["Y", "2a", 0, 0, 0], ["I", "2d", 0.5, 0, 0.5], ["O", "4e", 0.1841, 0.0289, 0.2737], ["O", "4e", 0.2718, 0.6852, 0.0436], ["O", "4e", 0.3714, 0.2286, 0.05]], "relaxed_in": "r²SCAN", "starting_structure": "a calculated one from the Alexandria database"}, "values": {"refractive_index_at_long_wavelengths": 1.79, "electronic_permittivity": 3.19, "refractive_index_at_589_nm": 1.81, "birefringence_at_long_wavelengths": 0.002, "birefringence_at_589_nm": 0.002, "abbe_number": 45, "onset_of_direct_absorption_at_1_per_μm_eV": 5.02, "onset_above_band_gap_eV": 0.35, "onset_of_direct_absorption_at_10_per_μm_eV": 5.87, "direct_absorption_at_589_nm_per_μm": 0, "efficiency_of_an_ideal_solar_cell_0.5_μm_thick_by_direct_absorption_percent": 0.0}, "ground_state": {"method": "r²SCAN", "program": "dft", "energy_above_hull_meV_per_atom": 0, "magnetic_order": "none"}, "notes_on_the_results": {"notes": ["Every transition is moved up by 1.18 eV, which makes the least direct gap 4.67 eV, as in HSE06. That is also its band gap.", "The transition across r²SCAN's least direct gap, at Γ, is forbidden or nearly so: its Kane energy 2|p|²/m is under 0.01 eV. The first transition at that point whose mean Kane energy is 1 eV or more lies 1.17 eV higher.", "Direct absorption that is under 1 per μm, but can still matter in a thick piece, begins at the least direct gap of 4.67 eV.", "Some polarisation reaches 1 per μm at 4.99 eV, and at 5.07 eV all of them do, a spread of 0.08 eV. The first polarisation lies along b and the last at 17° from c, 90° apart.", "Up to 12 eV, the mean ε₂, smoothed by 0.1 eV, has peaks of 2.2 at 6.4 eV, 2.6 at 8.2 eV and 5.0 at 11.0 eV.", "The onsets share the error of HSE06's gap. In our tests on crystals other than halides to which it gave 4 to 6 eV, HSE06 missed 14 measured band gaps by 0.4 eV on average, nearly always too narrow, and 28 edges of absorption by as much, either way."]}, "run_times": {"this_property": ["HSE06 single point with band energies (20 atoms, 24 k-points, bands at 4 k-points): 30 s on 16 vCPUs (Intel Xeon).", "r²SCAN single point with independent-particle optics (20 atoms, 72 k-points, 36-point k-mesh for the optics, 149 bands, k·p interpolation between the k-points): 1.7 min on 4 vCPUs (Intel Xeon).", "r²SCAN single point with independent-particle optics (20 atoms, 72 k-points, 1 k-point for the optics, 41 empty bands): 35 s on 4 vCPUs (Intel Xeon).", "Together these used 17 vCPU-minutes."]}}